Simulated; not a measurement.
{"molecule": "[NbCl5]2", "what": "How niobium pentachloride dimer ionises, takes up an electron and breaks into ions, in the gas", "formula": "Cl10Nb2", "about": "Each species is calculated as one molecule in vacuum, in its lowest form found. Molecules are chosen to fill series, and some have never been made.", "method": {"program": "PySCF 2.15.1, with density fitting. Our own code converges most of its orbitals, by direct minimisation, moves the atoms, and does some of its sums in a faster order.", "structures": "Relaxed in ωB97X-D3(BJ) and def2-TZVP (def2-SVP on C and H past 12 atoms), with core potentials beyond Kr, and with diffuse s and p functions for an anion. Differences of its forces gave the harmonic vibrations. Hirshfeld's charges and spins rest on spherical, spin-restricted Hartree–Fock atoms in their ground configurations, with fractional fillings.", "search": "A neutral's shapes, conformers and spins were searched with the learned potential OrbMol-v2, and then with DFT. Each ion was relaxed in its likely spins, first in def2-SVP, from the neutral's structure, from forms that the potential proposed and, with up to 8 atoms, from stretched and bent ones. It's the lowest form that any start reached, even if its bonds changed. Other isomers weren't searched for, and may lie lower.", "energies": "Differences of single points on those structures, with all electrons and scalar relativity (X2C), in x2c-TZVPPall with diffuse s, p and d functions (on H, x2c-TZVPall with a diffuse s). Each electronic state is the lowest found in ωB97X-D3(BJ), and the other methods start from it. Open shells are unrestricted, and so is a singlet where that was found to lower it. The main method is ωB97M-V, whose VV10 term is added after convergence, and B2GP-PLYP is a double hybrid. Each species has the spin that is lowest in ωB97M-V, unless all three other functionals put another lower. PBE0, and r²SCAN more so, tend to spread a hole or an extra electron too widely, which makes such ions too stable. An anion counts only if it holds its electron, in ωB97M-V and at its own structure, since the energy of one that doesn't depends on the basis.", "shared_terms": "Every method's value includes the same spin–orbit shift, from two-component X2C with Boettger's screening, in a split-valence basis, with 30% exact and 70% non-collinear Slater exchange, whose spin part is scaled where a transition metal's spin would otherwise change. In tests that scaling itself lowered a state by up to 0.14 eV (2% of an ionisation energy), and which states had it isn't recorded. The shift can also miss much of a degenerate level's lowering, which matters most in small radicals of heavy metals. Adiabatic values and thresholds are for 0 K, with the same unscaled zero-point energies. Vertical ones have none. An affinity is positive where the anion lies below the neutral.", "neutrals_whose_search_was_refined_in_PBE0-D3(BJ)_in_dft": ["[NbCl5]2", "NbCl5"]}, "checks_against_measurements": ["On 24 measured vertical ionisation energies of transition metals' compounds (d⁰ and d¹⁰ halides and oxides, metallocenes and two carbonyls), ωB97M-V is off by a mean of 0.22 eV (2.3%), which passes the limit of 5% that was set beforehand, as do its trends. It had no case like this one, so this counts as unchecked.", "On 23 measured adiabatic ionisation energies of transition metals' compounds (small oxides, carbonyls, Cp compounds and three monofluorides), ωB97M-V is off by a mean of 0.22 eV (2.9%), which passes the limit of 5% that was set beforehand, as do its trends. It had no case like this one, so this counts as unchecked.", "On 36 measured adiabatic electron affinities of transition metals' compounds (mostly oxides and carbonyls, with only two halides), ωB97M-V is off by a mean of 0.20 eV (9.8%), which passes the limit of 12% that was set beforehand, as do its trends. It had no case like this one, so this counts as unchecked.", "On 14 measured vertical detachment energies (two thirds of them of metal halides' closed-shell anions), ωB97M-V is off by a mean of 0.13 eV (2.7%), but that is too few to judge. It gave no value for 1 more. Its mean signed error is -2.0%, and its largest is 0.22 eV. Its differences between related molecules are 17% off, and 5 of the 5 that are clearly not zero have the right sign. The other methods' mean errors are PBE0-D3(BJ) 11.1% on 14, r²SCAN-D4 15.0% on 14, B2GP-PLYP-D3(BJ) 5.4% on 14, CCSD(T) 1.2% on 14.", "On 16 measured thresholds of dissociative ionisation (of halomethanes, three hydrides and three carbonyls), ωB97M-V is off by a mean of 0.25 eV (2.1%), which passes the limit of 3% that was set beforehand, as do its trends. It had no case like this one, so this counts as unchecked.", "Vertical affinities and the other thresholds have no check of their own."], "check_of_the_search": "120 of these molecules, of up to 25 atoms, were drawn at random and calculated again from other starts, with twice the search. Of 63 main-group ones, 59 kept their ionisation energies and adiabatic affinity within 0.05 eV (about 0.5% of an ionisation energy), and in 1 a value changed by over 0.2 eV or only one search found the ion. Of 57 with a transition metal, 54 kept their ionisation energies and adiabatic affinity within 0.05 eV (about 0.5% of an ionisation energy), and in none a value changed by over 0.2 eV or only one search found the ion.", "check_in_a_second_code": "Psi4 1.11 repeated ωB97M-V's single points for 56 small molecules drawn at random, from its own first guess and with no search for the electronic state. Of 99 adiabatic ionisation energies and affinities, 88 agree within 0.02 eV (about 0.2% of an ionisation energy, or 1% of an affinity), and 9 differ by over 0.1 eV. In 8 of those Psi4's total energies are the higher, as they would be if it stopped in a higher state. The median difference is 0.3 meV. ", "doubts": ["Some of these results are doubtful; see the notes after them."], "ionisation": {"vertical_ionisation_energy": {"eV": {"ωB97M-V": 11.0, "PBE0-D3(BJ)": 10.47, "r²SCAN-D4": 9.96, "B2GP-PLYP-D3(BJ)": 10.77}, "agreement": "They agree on its sign, and span 1.04 eV (9% of ωB97M-V's).", "of_which_eV": {"spin–orbit": -0.01}}, "adiabatic_ionisation_energy": {"eV": {"ωB97M-V": 9.76, "PBE0-D3(BJ)": 9.58, "r²SCAN-D4": 9.54, "B2GP-PLYP-D3(BJ)": 9.71}, "agreement": "They agree on its sign, and span 0.22 eV (2% of ωB97M-V's).", "of_which_eV": {"zero-point": 0.01, "spin–orbit": 0.0}}, "the_ion's_relaxation_from_the_neutral's_structure_in_ωB97M-V_eV": -1.25, "the_orbital_that_is_emptied_in_ωB97M-V": {"percent_on": {"Cl 3p": 97}, "rms_radius_Å": 2.7, "without_that_electron_it_is_a": "doublet"}}, "attachment": {"vertical_electron_affinity": {"eV": {"ωB97M-V": 3.48, "PBE0-D3(BJ)": 3.4, "r²SCAN-D4": 3.38, "B2GP-PLYP-D3(BJ)": 3.11}, "agreement": "They agree on its sign, and span 0.37 eV (11% of ωB97M-V's).", "of_which_eV": {"spin–orbit": 0.01}}, "adiabatic_electron_affinity": {"eV": {"ωB97M-V": 3.96, "PBE0-D3(BJ)": 3.71, "r²SCAN-D4": 3.62, "B2GP-PLYP-D3(BJ)": 3.58}, "agreement": "They agree on its sign, and span 0.38 eV (10% of ωB97M-V's).", "of_which_eV": {"zero-point": 0.03, "spin–orbit": 0.01}}, "anion's_vertical_detachment_energy": {"eV": {"ωB97M-V": 4.25, "PBE0-D3(BJ)": 3.98, "r²SCAN-D4": 3.77, "B2GP-PLYP-D3(BJ)": 3.8}, "agreement": "They agree on its sign, and span 0.48 eV (11% of ωB97M-V's).", "of_which_eV": {"spin–orbit": 0.01}}, "the_ion's_relaxation_from_the_neutral's_structure_in_ωB97M-V_eV": -0.46, "the_extra_electron's_orbital_in_the_relaxed_anion_in_ωB97M-V": {"percent_on": {"Nb 4d": 69, "Cl 3p": 25, "beyond the free atoms' filled and partly filled shells": 6}, "rms_radius_Å": 1.6, "without_that_electron_it_is_a": "singlet"}}, "breaking": {"a_threshold_is": "The least energy that an electron has to bring, for two parts at rest in their lowest forms. An ion can appear later than that, since no barrier or rate of breaking is calculated, and attachment happens only at the molecule's resonances, which aren't calculated either. A negative threshold means that the step gives out energy. To break a bond into neutrals or an ion pair, an electron usually has to excite the molecule first, which can take several eV more than the energy given. Only the breaks that are listed were calculated, and another, such as one within a ligand or the loss of H2 or HX, may need less.", "breaks": [{"parts": [{"species": "NbCl5", "name": "niobium pentachloride", "spins": {"NbCl5": "singlet", "NbCl5⁺": "doublet", "NbCl5⁻": "doublet"}, "in_ωB97M-V_eV": {"adiabatic ionisation energy": 10.2, "adiabatic electron affinity": 3.42}}], "thresholds": [{"bond dissociation energy at 0 K": "[NbCl5]2 → NbCl5 + NbCl5", "eV": {"ωB97M-V": 0.61, "PBE0-D3(BJ)": 0.57, "r²SCAN-D4": 0.47, "B2GP-PLYP-D3(BJ)": 0.86}, "agreement": "They agree on its sign, and span 0.39 eV (64% of ωB97M-V's).", "of_which_eV": {"zero-point": -0.04, "spin–orbit": 0.0}}, {"dissociative ionisation": "e⁻ + [NbCl5]2 → NbCl5⁺ + NbCl5 + 2 e⁻", "eV": {"ωB97M-V": 10.8, "PBE0-D3(BJ)": 10.61, "r²SCAN-D4": 10.48, "B2GP-PLYP-D3(BJ)": 11.01}, "agreement": "They agree on its sign, and span 0.53 eV (5% of ωB97M-V's).", "of_which_eV": {"zero-point": -0.03, "spin–orbit": 0.0}, "dissociation_energy_of_[(NbCl5)2]⁺_into_these_in_ωB97M-V_eV": 1.04}, {"dissociative attachment": "e⁻ + [NbCl5]2 → NbCl5⁻ + NbCl5", "eV": {"ωB97M-V": -2.81, "PBE0-D3(BJ)": -2.58, "r²SCAN-D4": -2.48, "B2GP-PLYP-D3(BJ)": -2.21}, "agreement": "They agree on its sign, and span 0.60 eV (21% of ωB97M-V's).", "of_which_eV": {"zero-point": -0.07, "spin–orbit": -0.02}, "dissociation_energy_of_[(NbCl5)2]⁻_into_these_in_ωB97M-V_eV": 1.15}, {"ion pair": "e⁻ + [NbCl5]2 → NbCl5⁺ + NbCl5⁻ + e⁻", "eV": {"ωB97M-V": 7.39, "PBE0-D3(BJ)": 7.46, "r²SCAN-D4": 7.53, "B2GP-PLYP-D3(BJ)": 7.93}, "agreement": "They agree on its sign, and span 0.54 eV (7% of ωB97M-V's).", "of_which_eV": {"zero-point": -0.06, "spin–orbit": -0.02}}]}]}, "structures": [{"species": "[NbCl5]2", "spin": "singlet", "in_ωB97X-D3(BJ)": {"parts": [{"part": "Nb", "count": 1, "Hirshfeld_charge_e": 0.69}, {"part": "Nb", "count": 1, "distances_Å": {"Nb–Nb": 3.93}, "Hirshfeld_charge_e": 0.69}, {"part": "Cl", "count": 2, "distances_Å": {"Nb–Cl": [2.542, 2.543]}, "Hirshfeld_charge_e": -0.15}, {"part": "Cl", "count": 4, "distances_Å": {"Nb–Cl": [2.245, 5.611]}, "Hirshfeld_charge_e": -0.11}, {"part": "Cl", "count": 4, "distances_Å": {"Nb–Cl": [2.287, 4.313]}, "Hirshfeld_charge_e": -0.16}], "zero_point_energy_eV": 0.414, "atoms_Å": "Nb 0.000 0.000 0.000; Cl 0.991 1.333 -1.926; Cl -2.050 0.642 -0.651; Cl 0.377 1.890 1.231; Cl -0.431 -1.278 1.795; Cl 0.080 -1.771 -1.444; Nb 3.474 0.898 -1.603; Cl 2.483 -0.434 0.324; Cl 5.524 0.257 -0.951; Cl 3.098 -0.991 -2.835; Cl 3.904 2.177 -3.398; Cl 3.393 2.669 -0.158"}}, {"species": "[(NbCl5)2]⁺", "spin": "doublet", "⟨S²⟩_in_ωB97M-V": 0.75, "starts_relaxed": {"by the learned potential": 16, "by DFT": 3}, "in_ωB97X-D3(BJ)": {"parts": [{"part": "Nb", "count": 1, "Hirshfeld_charge_e": 0.71, "Hirshfeld_spin": 0.0}, {"part": "Nb", "count": 1, "distances_Å": {"Nb–Nb": 3.869}, "Hirshfeld_charge_e": 0.71, "Hirshfeld_spin": 0.0}, {"part": "Cl", "count": 2, "distances_Å": {"Nb–Cl": [2.222, 4.507]}, "Hirshfeld_charge_e": -0.04, "Hirshfeld_spin": 0.0}, {"part": "Cl", "count": 4, "distances_Å": {"Nb–Cl": [2.212, 5.489]}, "Hirshfeld_charge_e": -0.02, "Hirshfeld_spin": 0.01}, {"part": "Cl", "count": 2, "distances_Å": {"Nb–Cl": [2.516, 2.518]}, "Hirshfeld_charge_e": -0.11, "Hirshfeld_spin": 0.0}, {"part": "Cl", "count": 2, "distances_Å": {"Nb–Cl": [2.505, 3.997]}, "Hirshfeld_charge_e": -0.01, "Hirshfeld_spin": 0.46}], "zero_point_energy_eV": 0.422, "atoms_Å": "Nb 0.000 0.000 0.000; Cl 1.230 0.630 -1.741; Cl -0.979 1.919 0.502; Cl 0.481 -2.396 -0.599; Cl 1.562 -0.126 1.561; Cl -1.583 -1.153 1.562; Nb -1.528 -2.924 -2.021; Cl -0.340 -2.367 -3.815; Cl -1.014 -5.070 -1.855; Cl -1.895 -0.474 -1.586; Cl -3.554 -3.017 -2.904; Cl -2.570 -3.050 0.253"}}, {"species": "[(NbCl5)2]⁻", "spin": "doublet", "⟨S²⟩_in_ωB97M-V": 0.75, "starts_relaxed": {"by the learned potential": 16, "by DFT": 2}, "in_ωB97X-D3(BJ)": {"parts": [{"part": "Nb", "count": 1, "Hirshfeld_charge_e": 0.7, "Hirshfeld_spin": 0.01}, {"part": "Nb", "count": 1, "distances_Å": {"Nb–Nb": 3.883}, "Hirshfeld_charge_e": 0.53, "Hirshfeld_spin": 0.8}, {"part": "Cl", "count": 2, "distances_Å": {"Nb–Cl": [2.455, 2.631]}, "Hirshfeld_charge_e": -0.17, "Hirshfeld_spin": 0.02}, {"part": "Cl", "count": 2, "distances_Å": {"Nb–Cl": [2.293, 5.65]}, "Hirshfeld_charge_e": -0.2, "Hirshfeld_spin": 0.0}, {"part": "Cl", "count": 2, "distances_Å": {"Nb–Cl": [2.304, 4.441]}, "Hirshfeld_charge_e": -0.2, "Hirshfeld_spin": 0.0}, {"part": "Cl", "count": 2, "distances_Å": {"Nb–Cl": [2.33, 5.704]}, "Hirshfeld_charge_e": -0.29, "Hirshfeld_spin": 0.08}, {"part": "Cl", "count": 2, "distances_Å": {"Nb–Cl": [2.328, 4.239]}, "Hirshfeld_charge_e": -0.25, "Hirshfeld_spin": -0.01}], "zero_point_energy_eV": 0.383, "atoms_Å": "Nb 0.000 0.000 0.000; Cl 0.851 1.316 -1.889; Cl -2.126 0.613 -0.601; Cl 0.225 1.870 1.327; Cl -0.520 -1.293 1.821; Cl -0.074 -1.834 -1.393; Nb 3.430 0.892 -1.587; Cl 2.374 -0.478 0.396; Cl 5.606 0.299 -1.007; Cl 2.995 -1.038 -2.814; Cl 4.003 2.195 -3.432; Cl 3.289 2.676 -0.098"}}], "notes_on_the_results": {"doubts": ["In PBE0-D3(BJ) and r²SCAN-D4, [(NbCl5)2]⁺ at the neutral's structure slid away from the electronic state that it started in."]}, "run_times": ["ωB97X-D3(BJ) relaxations of a neutral species, with its vibrations, and its single points in four functionals and with spin–orbit coupling, and its ions at that structure, its Hartree–Fock orbitals and its dipole in small fields, in PySCF (12 atoms): 4,860 s on 16 vCPUs (AMD EPYC).", "search over the ions' shapes, conformers and spins, with the learned potential OrbMol-v2, 2 runs (6 to 12 atoms): 20 to 29 s each on 4 vCPUs (AMD EPYC).", "ωB97X-D3(BJ) relaxations of a cation, with its vibrations, and its single points in four functionals and with spin–orbit coupling, in PySCF (12 atoms): 10,324 s on 16 vCPUs (Intel Xeon).", "ωB97X-D3(BJ) relaxations of an anion, with its vibrations, and its single points in four functionals and with spin–orbit coupling, in PySCF (12 atoms): 8,196 s on 16 vCPUs (AMD EPYC).", "ωB97X-D3(BJ) relaxations of a neutral species, with its vibrations, and its single points in four functionals and with spin–orbit coupling, and its ions at that structure, its Hartree–Fock orbitals and its dipole in small fields, in PySCF (6 atoms): 851 s on 8 vCPUs (AMD EPYC).", "ωB97X-D3(BJ) relaxations of a cation, with its vibrations, and its single points in four functionals and with spin–orbit coupling, in PySCF (6 atoms): 815 s on 8 vCPUs (AMD EPYC).", "ωB97X-D3(BJ) relaxations of an anion, with its vibrations, and its single points in four functionals and with spin–orbit coupling, in PySCF (6 atoms): 1,328 s on 8 vCPUs (AMD EPYC)."]}